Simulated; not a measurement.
{"formula": "BaNd2O4", "space_group": "Pnma", "property": "band gap", "method": {"name": "HSE06, without phonons or spin–orbit coupling", "program": "our DFT code"}, "notes": ["Real 4f levels can lie within the gap, and absorb light below it.", "The remaining notes are on the crystal's structure and ground state.", "Nd is calculated as trivalent, with its 4f electrons held in the core, so their moment and levels are left out. Its PAW file is pslibrary's, regenerated with an added f projector that was set by agreement with VASP."], "caution": "The crystal's structure or ground state is in some doubt; see the notes after the results.", "structure": {"cell": {"a": 10.631, "b": 3.617, "c": 12.523}, "sites": [["Ba", "4c", 0.2495, 0.25, 0.1473], ["Nd", "4c", 0.075, 0.25, 0.8874], ["Nd", "4c", 0.0811, 0.25, 0.389], ["O", "4c", 0.0705, 0.25, 0.5771], ["O", "4c", 0.2873, 0.25, 0.8284], ["O", "4c", 0.376, 0.25, 0.5179], ["O", "4c", 0.4869, 0.25, 0.2828]], "relaxed_in": "r²SCAN", "starting_structure": "a calculated one from the Materials Project"}, "values": {"band_gap_eV": 4.54, "gap_type": "direct", "valence_top_at": "Γ", "conduction_bottom_at": "Γ", "least_direct_gap_eV": 4.54}, "ground_state": {"method": "r²SCAN", "program": "our DFT code", "energy_above_hull_meV_per_atom": 0, "band_gap_eV": 3.59, "magnetic_order_without_4f_moments": "none"}, "notes_on_the_results": {"notes": ["The remaining notes are on the crystal's structure and ground state.", "Learned potentials relaxed some other structures of this formula and put them higher, and DFT didn't calculate them, so one may still be lower."], "on_the_method": {"known_error": "In our tests on crystals other than halides to which it gave 4 to 6 eV, HSE06 missed 14 measured band gaps by 0.4 eV on average, nearly always too narrow, and 28 edges of absorption by as much, either way."}}, "run_times": {"this_property": ["Our DFT code, HSE06 single point with band energies (28 atoms, 12 k-points, bands at 5 k-points): 5.8 min on 16 vCPUs (AMD EPYC)."]}}